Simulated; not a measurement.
{"formula": "Nb4Ru7Ge6", "space_group": "Im-3m", "property": "Mössbauer parameters", "of": {"nucleus": "99Ru"}, "method": {"name": "r²SCAN", "program": "dft", "known_error": "In our tests its isomer shifts missed 11 measured ones by 0.06 mm/s on average, of a range of 1.9."}, "notes": ["The parameters are for atoms at rest. Velocities are for the γ ray of 89.4 keV. The coupling is eQVzz, for the excited level's tabulated quadrupole moment Q of +231 mb (Stone, IAEA, INDC(NDS)-0833, 2021). A site's number counts its element's sites in the structure's order.", "The isomer shift is against Ru metal, from the density at the nucleus by a straight line that is fitted to the measured shifts of 11 sites. Four of those are complex ions, which we calculated in salts of our own choice. We haven't compared this nucleus's calculated couplings with measured ones."], "values": {"sites": {"Ru1": {"isomer_shift_mm_per_s": -0.52, "quadrupole_coupling_mm_per_s": 0}, "Ru2": {"isomer_shift_mm_per_s": -0.26, "quadrupole_coupling_mm_per_s": 0.26, "Vzz_1e21_V_per_m2": 3.31, "asymmetry": 0, "Vzz_axis": "along ⟨100⟩"}}, "mean_isomer_shift_mm_per_s": -0.3}, "structure": {"cell": {"a": 8.008}, "sites": [["Nb", "8c", 0.25, 0.25, 0.25], ["Ru", "2a", 0, 0, 0], ["Ru", "12d", 0.25, 0, 0.5], ["Ge", "12e", 0.3083, 0, 0]], "relaxed_in": "r²SCAN", "starting_structure": "a calculated one from the Alexandria database"}, "ground_state": {"method": "r²SCAN", "program": "dft", "energy_above_hull_meV_per_atom": 106, "magnetic_order": "none"}, "notes_on_the_results": {"notes": ["By Löwdin's projections, Ru1's d orbitals hold 7.55 electrons; Ru2's d orbitals hold 7.36 electrons, and dxy + dx²−y² − (dxz + dyz)/2 − dz² is +0.07, with z along the axis of Vzz. These counts move charge from anions to cations, so they compare only between sites with like neighbours, and to about 0.03 electron. A positive imbalance makes Vzz more positive, but uneven p orbitals, which aren't counted, often outweigh it."]}, "run_times": {"this_property": ["r²SCAN single point with electric field gradients, 2 runs (17 atoms): 9 s (7×7×7 k-mesh) and 13 s (9×9×9 k-mesh) on 4 vCPUs (AMD EPYC).", "r²SCAN single point (17 atoms, 7×7×7 k-mesh): 11 s on 4 vCPUs (AMD EPYC).", "Together these used 2.2 vCPU-minutes."]}}